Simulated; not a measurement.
{"formula": "YTaO4", "space_group": "P2/c", "property": "point defect", "of": {"defect": "F on O's site", "site": ["O", "4g", 0.2512, 0.0841, 0.5994]}, "method": {"name": "HSE06 supercell at one k-point, with the atoms held where r²SCAN left them after a search in PBEsol, and corrected for its size", "program": "VASP 6.6.1, with our DFT code for the band gap and the permittivities, and pydefect 0.10.1 for the correction", "known_error": "Twenty donors' levels were 0.13 eV from measured ones on average, but the eight deeper than 0.1 eV were 0.3 off and the worst 1.2."}, "notes": ["Charges from +1 to −1 were calculated, in a supercell of 72 atoms whose images lie 9.5 Å apart. There, at one mean-value k-point, away from Γ, VASP relaxed nine defect structures with PBEsol, and then, with r²SCAN, the best at each charge that the defect held. A relaxation stops, often at its first step in the second functional, once it is predicted to gain under 4 meV more in the first or 8 meV in the second, and that gain is counted. One that runs out of steps may have up to 50 meV left. The size correction (after Kumagai and Oba) uses a static permittivity of 13 to 21 by axis. Of two sites it is on the one that is lowest at a charge of +1, by 0.32 eV in PBEsol. Its other charges were started only there, and on another site its levels may differ.", "Only the nearest neighbours are listed, so longer bonds may be left out.", "In such a compound of Ta, HSE06's gap may be too wide as well as too narrow, and the levels' depths err with it.", "The remaining notes are on the crystal's structure and ground state.", "In a wide-gap oxide of Ti, V, Nb, Ta, Mo or W, the gap in r²SCAN is typically 0 to 15% below the measured edge of absorption, by our tests."], "caution": "Some of these results are doubtful; see the notes after them.", "structure": {"cell": {"a": 5.115, "b": 5.459, "c": 5.305, "beta": 96.46}, "sites": [["Y", "2e", 0, 0.234, 0.25], ["Ta", "2f", 0.5, 0.6947, 0.25], ["O", "4g", 0.2512, 0.0841, 0.5994], ["O", "4g", 0.2683, 0.4367, 0.9925]], "relaxed_in": "r²SCAN", "starting_structure": "a measured one from the Crystallography Open Database"}, "values": {"host_band_gap_eV": 5.67, "stable_charges": [1, 0], "further_charges_may_be_stable": true, "transition_levels": [{"charges": "+1/0", "above_valence_band_eV": 4.83, "below_conduction_band_eV": 0.84}]}, "ground_state": {"method": "r²SCAN", "program": "our DFT code", "energy_above_hull_meV_per_atom": 0, "magnetic_order": "none"}, "notes_on_the_results": {"notes": ["VASP then ran HSE06 on three of the defect's structures and on the perfect cell, with the atoms held. Those are the states that were stable in r²SCAN or might become so, and the hybrid hasn't tested any other charge. The valence-band top is the perfect cell's highest level, moved by r²SCAN's step from its k-point to the true top, and the gap of 5.7 eV is HSE06's by our DFT code. These values leave out spin–orbit coupling, which narrows the ground state's gap by 0.03 eV.", "As the Fermi level rises through the gap, the defect's charge goes from +1 to 0. (+1/0) lies 4.83 eV above the valence-band top and 0.84 eV below the conduction-band bottom. No negative state was found to be stable in the gap (but no starting structure put a second electron into the first one's distortion).", "Counting from the valence-band top, the study from r²SCAN's energies, in the same gap, has (+1/0) at 4.45 eV. That study's energy at a charge of 0 isn't plain r²SCAN's, whose self-interaction tends to spread a carrier. The trapped electron's energy is taken from its orbital, as calculated in the same structure without that carrier.", "At a charge of +1, it has 1 Ta at 2.05 Å and 2 Y at 2.39 to 2.44 Å, where O had 1 Ta at 1.87 Å and 2 Y at 2.29 to 2.35 Å. At a charge of 0, with one unpaired electron and 85% of the atoms' spin on one Ta, it has 1 Ta at 2.11 Å and 2 Y at 2.31 to 2.36 Å, where O had 1 Ta at 1.87 Å and 2 Y at 2.29 to 2.35 Å.", "With self-interaction taken out, the study in r²SCAN traps an electron 1.22 eV from the conduction-band bottom, at a charge of 0. Methods can differ by half an eV or more on such a carrier, even on one structure.", "At a charge of −1 the extra electrons spread widely from each of the search's usual starting structures that settled in PBEsol, whose conduction band lies too low. So four distorted starting structures were relaxed again at a k-point where that band lies 0.19 eV higher. None gave a settled structure with those electrons localised in the gap. A DX centre isn't ruled out."]}, "run_times": {"this_property": ["Our DFT code, r²SCAN single point (12 atoms, 72 k-points): 7 s on 4 vCPUs (AMD EPYC).", "Our DFT code, HSE06 single point with band energies (12 atoms, 40 k-points, bands at 4 k-points): 84 s on 16 vCPUs (Intel Xeon).", "Our DFT code, r²SCAN single point with band energies (12 atoms, 126 k-points, bands at 4 k-points): 8 s on 4 vCPUs (AMD EPYC).", "Our DFT code, r²SCAN DFPT Γ-point phonons, permittivity and Born charges with their ground state (12 atoms, 72 k-points, further k-points of its own for the field's response): 16 s on 16 vCPUs (AMD EPYC).", "pydefect, finite-size charge corrections, 14 runs: 2 to 4 s each on 4 vCPUs, summing to 36 s.", "Its runs, timed or not, include those on the perfect crystal, and the semilocal search for the defect's structures."]}}